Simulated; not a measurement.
{"formula": "Bi2S3", "space_group": "Pnma", "property": "relaxed structure and ground state", "method": {"name": "PBEsol", "program": "VASP 6.6.1", "in_general": "The crystal is relaxed with density functional theory in VASP, a plane-wave PAW code, using PBEsol, a GGA functional, with spin. DFT starts from a learned potential's guess (PET-MAD or PET-OMat) where that lies near the starting structure, and from the starting structure too where the guess goes far. A few collinear magnetic orders are tried wherever a moment survives, and the relaxation keeps the starting symmetry unless such an order lowers it. All this is at 0 K, for perfectly ordered crystals, without zero-point energy, spin–orbit coupling, a Hubbard U or long-range dispersion forces. VASP gives the energies, forces and stresses, and our own optimiser moves the atoms and the cell, with the stress corrected for the finite cutoff.", "caveats": ["Spin–orbit coupling, which is left out, may narrow or close this gap. In our tests on 266 insulators with bismuth, pooled over methods from PBE and r²SCAN to hybrids and G₀W₀, it took 0.45 eV off the gap in the median, and up to 1.7."]}, "values": {"volume_Å3_per_atom": 24.3, "density_g_per_cm3": 7.03, "formation_energy_eV_per_atom": -0.387, "band_gap_eV": 1.21, "least_direct_gap_eV": 1.27, "magnetic_order": "none"}, "structure": {"cell": {"a": 11.189, "b": 3.968, "c": 10.947}, "sites": [["Bi", "4c", 0.0086, 0.25, 0.1753], ["Bi", "4c", 0.3349, 0.25, 0.9693], ["S", "4c", 0.0493, 0.25, 0.6295], ["S", "4c", 0.2174, 0.25, 0.3058], ["S", "4c", 0.377, 0.25, 0.5566]], "relaxed_in": "PBEsol", "starting_structure": "a measured one from the Crystallography Open Database", "before_relaxation": {"space_group": "Pnma", "cell": {"a": 11.354, "b": 3.991, "c": 11.188}, "sites": [["Bi", "4c", 0.0167, 0.25, 0.1744], ["Bi", "4c", 0.3408, 0.25, 0.9659], ["S", "4c", 0.0492, 0.25, 0.6287], ["S", "4c", 0.2171, 0.25, 0.308], ["S", "4c", 0.3752, 0.25, 0.5575]]}}, "measured": ["Measured at an unlisted temperature: a = 11.354 Å, b = 3.991 Å and c = 11.188 Å (Kyono and Kimata, American Mineralogist 89, 932, 2004; COD 9003474). The relaxed volume is 4.1% smaller. In the measured cell, the relaxed fractional coordinates put every atom within 0.10 Å of its measured place."], "notes_on_the_results": {"notes": ["Relaxed Bi₂S₃: space group Pnma, 20 atoms in the primitive cell, 24.30 Å³ per atom, 7.03 g/cm³", "Neighbours: Bi1 has 7 S at 2.70 to 3.26 Å. Bi2 has 7 S at 2.63 to 3.24 Å. S1 has 5 Bi (1 at 2.63, 2 at 2.95 and 2 at 2.99 Å). S2 has 4 Bi (2 at 2.73, 1 at 2.74 and 1 at 3.26 Å). S3 has 5 Bi (2 at 2.70, 1 at 2.93 and 2 at 3.24 Å). The shortest Bi–Bi distance is 3.97 Å.", "The strongest bonds, judged by their lengths, form layers, and the shortest contact between those is Bi–S at 3.24 Å.", "Formation energy: −0.387 eV per atom, from rhombohedral Bi (space group R-3m) and orthorhombic S₈ (space group Fddd).", "Magnetism: no moments survive from a start with parallel spins.", "Band gap (PBEsol): 1.21 eV, indirect, from a point near k = (0.29, 0, 0.04) to Γ. At their nearest, the two edges' k-points lie 0.16 Å⁻¹ apart. The least direct gap is 1.27 eV, at a point near k = (0, 0, 0.17). Spin–orbit coupling, which is left out, may narrow or close this gap. In our tests on 266 insulators with bismuth, pooled over methods from PBE and r²SCAN to hybrids and G₀W₀, it took 0.45 eV off the gap in the median, and up to 1.7. Here k is in the reciprocal axes of the conventional cell."]}, "run_times": {"this_calculation": ["VASP, PBEsol single point (20 atoms, 12 k-points, spin-polarised, light settings): 98 s on 32 vCPUs (Intel Xeon).", "The learned potential PET-OMat, finite-difference Hessian to precondition DFT's relaxation, 2 runs (20 atoms): 10 to 11 s each on 4 vCPUs (AMD EPYC).", "VASP, PBEsol relaxation, 2 runs (20 atoms): 5.2 min (40 k-points, 3 steps) and 5.9 min (12 k-points, 7 steps) on 32 vCPUs.", "VASP, PBEsol single point with band energies (20 atoms, 20 k-points, bands at 139 k-points): 12 min on 32 vCPUs (AMD EPYC).", "Together these used 13 vCPU-hours."]}}